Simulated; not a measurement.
{"formula": "NaNpSe2", "space_group": "R-3m", "property": "relaxed structure and formation energy", "method": {"name": "r²SCAN+rVV10", "program": "dft", "known_error": "On compounds of Pa to Cm in our tests, with or without rVV10, it missed over 50 measured formation enthalpies by 0.07 to 0.08 eV per atom and 147 volumes by 2.2% on average."}, "notes": ["A learned potential took the relaxation's first steps, and DFT finished it. No distortion of lower symmetry was looked for, except any that an order of spins or orbitals brings, so the crystal may be unstable against one.", "The values with spin–orbit coupling rest on a further run, with no atom moved and the spins started along c. All the others leave it out. With Pa to Cm we haven't tested the coupling's effect on the formation energy against measurement, and it can differ much between functionals and between programs.", "The hull is built from a list of measured and predicted phases of these elements, in the same method. Most of those were relaxed by a learned potential and then loosely by DFT, which in a few left the potential's cell as it was.", "In our tests the cohesive energies of Th to Cm missed by up to 1 eV per atom.", "The formation energy is relative to bcc Na, α-Np and trigonal Se.", "Our list of phases has no other structure of this formula, so none was compared.", "A partly filled 5f shell has several states in r²SCAN, and a calculation can end in one that is up to 0.1 eV per atom above the lowest, with another gap and another ranking of the magnetic orders.", "The moments on neptunium are the spins alone, without the orbital moment, which opposes the spin and is usually as large or larger. The real moments on neptunium, and their order, may be quite different, or they may vanish.", "Neptunium has no stable isotope, so this crystal is radioactive.", "Its two gaps alone don't show whether spin–orbit coupling has inverted the bands.", "With spin–orbit coupling a gap in r²SCAN+rVV10 is usually too narrow, unless the bands are inverted, so it needn't be nearer the real one than the gap without.", "r²SCAN+rVV10 can choose the wrong magnetic order, or give one to a crystal that really has none."], "caution": "Some of these results are doubtful; see the notes after them.", "values": {"formation_energy_eV_per_atom": -1.736, "energy_above_hull_meV_per_atom": 0, "cohesive_energy_eV_per_atom": 4.6, "band_gap_eV": 0.55, "gap_is_direct": false, "least_direct_gap_eV": 0.71, "density_g_per_cm3": 6.51, "volume_Å3_per_atom": 26.66, "magnetic_order": "ferromagnetic", "kind_of_order_is_decided_in_this_method": false, "net_moment_μB_per_formula_unit": 4.0, "formation_energy_with_spin_orbit_eV_per_atom": -1.685, "band_gap_with_spin_orbit_eV": 0.24, "dimensions_of_bonding": 3, "is_polar": false, "nearest_neighbours_Å": {"Np–Se": 2.95, "Na–Se": 3.03}, "neighbours": {"Na": "6 Se at 3.03 Å [NaSe₆ octahedron]", "Np": "6 Se at 2.95 Å [NpSe₆ octahedron]", "Se": "3 Np at 2.95 Å and 3 Na at 3.03 Å"}, "lowest_mixture_of_other_formulas": [{"formula": "Np2Se3", "space_group": "Pnma", "share_of_atoms": 0.625, "formation_energy_eV_per_atom": -1.866, "structure_is_by_analogy": true}, {"formula": "Na2Se", "space_group": "Fm-3m", "share_of_atoms": 0.375, "formation_energy_eV_per_atom": -1.253, "structure_is_from": "the Materials Project"}], "energy_above_that_mixture_meV_per_atom": -100}, "structure": {"cell": {"a": 4.235, "c": 20.599}, "sites": [["Na", "3a", 0, 0, 0], ["Np", "3b", 0, 0, 0.5], ["Se", "6c", 0, 0, 0.2464]], "relaxed_in": "r²SCAN+rVV10", "before_relaxation": {"source": "a calculated one from the Alexandria database", "space_group": "R-3m", "cell": {"a": 4.183, "c": 20.936}, "sites": [["Na", "3a", 0, 0, 0], ["Np", "3b", 0, 0, 0.5], ["Se", "6c", 0, 0, 0.2437]]}}, "notes_on_the_results": {"notes": ["One compound that might be among its lowest competing phases, Np₂Se₃ (from the Materials Project, space group I-42d, with 40 atoms in its primitive cell), went uncalculated, so the energy above the hull may be too low.", "Through its 6 Se, Na shares edges with 6 Na and 6 Np, and corners with 6 Np. Through its 6 Se, Np shares edges with 6 Na and 6 Np, and corners with 6 Na.", "The relaxed crystal is itself among the listed phases, one from OQMD.", "The magnetic order is undecided, since the lowest states are too close to rank with confidence.", "The band gap is indirect, from Γ to the zone-boundary point k = (0, 0.5, 1). Both edges of the gap belong to the majority spin. The least direct gap within one spin lies at the zone-boundary point k = (0, 0.5, 1). r²SCAN puts the filled 5f levels of neptunium too high and the empty ones too low, so the real gap may be much wider than r²SCAN's. Here k is in the reciprocal axes of the conventional cell."]}, "run_times": {"relaxation_and_ground_state": ["The learned potential PET-OMat, first guess at the structure, which DFT may not use (4 atoms): 9 s on 4 vCPUs (AMD EPYC).", "r²SCAN+rVV10 single point, 14 runs (spin-polarised): from 24 s (4 atoms, 196 k-points, light settings) to 2.8 min (4 atoms, 375 k-points) on 4 vCPUs (Intel Xeon), summing to 16 min.", "r²SCAN+rVV10 single point, 9 runs (spin-polarised): from 15 s (8 atoms, 256 k-points, light settings) to 3.3 min (16 atoms, 128 k-points) on 16 vCPUs, summing to 11 min.", "r²SCAN+rVV10 relaxation, 6 runs (spin-polarised): from 56 s (4 atoms, 392 k-points, 6 steps) to 6.2 min (16 atoms, 48 k-points, 5 steps) on 16 vCPUs (Intel Xeon), summing to 17 min.", "r²SCAN+rVV10 single point with band energies (4 atoms, 375 k-points, bands at 341 k-points, spin-polarised): 43 s on 16 vCPUs (AMD EPYC).", "r²SCAN+rVV10 single point with band energies, 3 runs (4 atoms, spin-polarised): from 89 s (108 k-points, bands at 14 k-points) to 2.8 min (375 k-points, bands at 30 k-points) on 4 vCPUs (Intel Xeon), summing to 6.8 min.", "r²SCAN+rVV10+SOC single point with band energies (4 atoms, 108 k-points, bands at 14 k-points): 7.2 min on 4 vCPUs (Intel Xeon).", "r²SCAN+rVV10+SOC single point with band energies (4 atoms, 108 k-points, with a search for the band edges over many further k-points): 3.5 min on 16 vCPUs (Intel Xeon).", "Together these used 10 vCPU-hours."]}}